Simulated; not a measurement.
{"formula": "Na2TiF6", "space_group": "P321", "property": "refractive index and optical absorption", "method": {"name": "r²SCAN by independent particles, moved to HSE06's gap, without excitons, local fields, phonons or spin–orbit coupling", "program": "dft", "known_error": "In our tests on 54 crystals with direct gaps over 1.2 eV, it missed the refractive index measured below the gap by 3% on average, while Abbe numbers were about a quarter too high, and absorption near the edge was often only half the measured."}, "notes": ["The onsets share the error of HSE06's gap. We have no test on such crystals, and in our tests on other compounds of early transition metals HSE06 was usually wider than the measured gap, mostly an edge of absorption, by 0.4 to 1.0 eV.", "The remaining notes are on the crystal's structure and ground state.", "The gap of a halide in r²SCAN is typically 25 to 35% too narrow, by our tests."], "values": {"refractive_index_at_long_wavelengths": 1.46, "electronic_permittivity": 2.13, "refractive_index_at_589_nm": 1.47, "birefringence_at_long_wavelengths": 0.008, "birefringence_at_589_nm": 0.008, "abbe_number": 52, "onset_of_direct_absorption_at_1_per_μm_eV": 7.26, "onset_above_band_gap_eV": 0.05, "onset_of_direct_absorption_at_10_per_μm_eV": 7.34, "direct_absorption_at_589_nm_per_μm": 0, "efficiency_of_an_ideal_solar_cell_0.5_μm_thick_by_direct_absorption_percent": 0.0}, "measured": ["Measured: refractive index 1.419 (at 589 nm, middle principal value).", "Measured: refractive index 1.412 (at 589 nm, least principal value)."], "structure": {"cell": {"a": 9.163, "c": 5.076}, "sites": [["Na", "3e", 0.3724, 0, 0], ["Na", "3f", 0.708, 0, 0.5], ["Ti", "1a", 0, 0, 0], ["Ti", "2d", "1/3", "2/3", 0.5001], ["F", "6g", 0.0837, 0.1933, 0.7898], ["F", "6g", 0.1407, 0.5904, 0.7108], ["F", "6g", 0.2252, 0.4728, 0.2897]], "relaxed_in": "r²SCAN", "starting_structure": "a calculated one from the Materials Project"}, "ground_state": {"method": "r²SCAN", "program": "dft", "energy_above_hull_meV_per_atom": 0, "magnetic_order": "none"}, "notes_on_the_results": {"notes": ["Every transition is moved up by 1.69 eV, which makes the least direct gap 7.23 eV, as in HSE06. That is also its band gap, to within 0.02 eV.", "The transition across r²SCAN's least direct gap, at Γ, is weak: its Kane energy 2|p|²/m is 0.02 eV, as a mean over polarisations (0.02 across c and 0.00 along c). That is summed over the 3 transitions within about 0.03 eV of the lowest. The first transition at that point whose mean Kane energy is 1 eV or more lies 0.44 eV higher.", "The polarisations' onsets lie close together: their spread, from where one reaches 1 per μm to where all do, is 0.01 eV.", "Up to 14 eV, the mean ε₂, smoothed by 0.1 eV, has peaks of 6.0 at 7.9 eV, 1.2 at 8.8 eV, 4.9 at 10.5 eV and 4.5 at 11.4 eV."]}, "run_times": {"this_property": ["HSE06 single point with band energies (27 atoms, 16 k-points, bands at 3 k-points): 49 s on 16 vCPUs (AMD EPYC).", "r²SCAN single point with independent-particle optics, 2 runs (27 atoms, 45 k-points): 44 s (1 k-point for the optics, 70 empty bands) and 21 min (100 empty bands, k·p interpolation between the k-points) on 4 vCPUs (AMD EPYC).", "Together these used 1.7 vCPU-hours."]}}